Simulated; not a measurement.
{"formula": "AsSF", "space_group": "P2_1/m", "property": "point defect", "of": {"defect": "F vacancy"}, "method": {"name": "DD-RSH-CAM supercell at one k-point, with the atoms held where r²SCAN+rVV10 left them after a search in PBEsol, and corrected for its size", "program": "VASP 6.6.1, with our DFT code for the band gap and the permittivities, and pydefect 0.10.1 for the correction", "known_error": "Seven anion vacancies' levels were 0.2 eV from measured ones on average."}, "notes": ["Charges from +1 to −3 were calculated, in a supercell of 48 atoms whose images lie 10.4 Å apart. There, at one mean-value k-point, away from Γ, VASP relaxed eleven defect structures with PBEsol, and then, with r²SCAN+rVV10, the best at each charge that the defect held. A relaxation stops, often at its first step in the second functional, once it is predicted to gain under 4 meV more in the first or 8 meV in the second, and that gain is counted. One that runs out of steps may have up to 50 meV left. The size correction (after Kumagai and Oba) uses a static permittivity of 3.9 to 9.7 by axis.", "Only the nearest neighbours are listed, so longer bonds may be left out.", "In our tests on seven alkali halides, DD-RSH-CAM's gap was within 0.45 eV of the measured one in five, and 0.8 and 1.3 eV too wide in the two fluorides. So this gap may be too wide, and levels may lie nearer one edge or both than is given.", "The remaining notes are on the crystal's structure and ground state.", "The gap in r²SCAN+rVV10 is typically 20 to 30% too narrow, by our tests."], "caution": "Some of these results are doubtful; see the notes after them.", "values": {"host_band_gap_eV": 4.24, "stable_charges": [1, 0, -1], "further_charges_may_be_stable": true, "transition_levels": [{"charges": "+1/0", "above_valence_band_eV": 1.75, "below_conduction_band_eV": 2.49}, {"charges": "0/-1", "above_valence_band_eV": 3.04, "below_conduction_band_eV": 1.2}]}, "structure": {"cell": {"a": 4.668, "b": 3.266, "c": 8.117, "beta": 92.7}, "sites": [["As", "2e", 0.2366, 0.25, 0.1702], ["S", "2e", 0.764, 0.25, 0.6393], ["F", "2e", 0.6166, 0.25, 0.1407]], "relaxed_in": "r²SCAN+rVV10", "starting_structure": "a calculated one from the Alexandria database"}, "ground_state": {"method": "r²SCAN+rVV10", "program": "our DFT code", "energy_above_hull_meV_per_atom": 54, "magnetic_order": "none"}, "notes_on_the_results": {"notes": ["VASP then ran DD-RSH-CAM on five of the defect's structures and on the perfect cell, with the atoms held. Those are the states that were stable in r²SCAN or might become so, and the hybrid hasn't tested any other charge. The valence-band top is the perfect cell's highest level, moved by r²SCAN's step from its k-point to the true top, and the gap of 4.2 eV is DD-RSH-CAM's by our DFT code. DD-RSH-CAM's share of exact exchange falls from 100% at short range to 22% at long range, which is the inverse of the crystal's electronic permittivity, and is half way between at 0.4 Å.", "The study in r²SCAN has these doubts. A charge more negative than −1 would be unusual for this defect, and isn't counted. Whether a charge more negative than −1 is stable isn't known, since that turns on an energy that this method can't give. The hybrid ran only on its structures, so a level beside a charge of −2 isn't settled here either.", "As the Fermi level rises through the gap, the defect's charge seems to go from +1 to 0, then −1, then −2. (+1/0) lies 1.75 eV above the valence-band top and 2.49 eV below the conduction-band bottom. (0/−1) lies 3.04 eV above the valence-band top and 1.20 eV below the conduction-band bottom. (−1/−2) isn't settled, and came out 3.58 eV above the valence-band top and 0.66 eV below the conduction-band bottom.", "Counting from the valence-band top, the study from r²SCAN+rVV10's energies, in HSE06's gap of 3.4 eV, has (+1/0) at 1.23 eV; (0/−1) at 2.30 eV; (−1/−2) at 2.87 eV. That puts (+1/0) 2.22 eV, (0/−1) 1.15 eV and (−1/−2) 0.57 eV below HSE06's conduction-band bottom. Not all of that study's levels are settled.", "At a charge of +1, its nearest As (at first 1.80 Å away) moves about 0.6 Å outwards. At a charge of 0, with one unpaired electron and 75% of the atoms' spin on one As, its nearest As (at first 1.80 Å away) moves about 0.55 Å inwards. At a charge of −1, one As atom nearby moves 1.3 Å towards the site, and then has 2 S at 2.26 Å. At a charge of −2, with one unpaired electron and 59% of the atoms' spin on two As and one S, one As atom nearby moves 1.1 Å towards the site, and then has 2 S at 2.24 to 2.36 Å and 1 As at 2.68 Å, while one other As atom moves 0.9 Å towards the site.", "At a charge of +1, DD-RSH-CAM leaves a force of 1.3 eV/Å, net of any in the perfect cell, on an atom, so that state might gain up to some tenths of an eV by relaxing.", "At a charge of −2 the defect has more electrons than its kind usually holds. The extra electrons may be trapped on the host's atoms beside it, and no run shows whether they would be lower if trapped far away.", "The remaining notes are on the crystal's structure and ground state.", "The crystal's relaxation began in space group P-1 with 6 atoms in the primitive cell, and ended within 0.03 Å of the higher symmetry of space group P2_1/m.", "Started from a learned potential's guess instead, DFT relaxes the crystal into another form, with space group C2/m and 20.57 Å³ per atom, which is 5 meV per atom lower."]}, "run_times": {"this_property": ["Our DFT code, r²SCAN DFPT permittivity and Born charges with their ground state (6 atoms, 120 k-points, further k-points of its own for the field's response): 18 s on 16 vCPUs (AMD EPYC).", "Our DFT code, RPA@r²SCAN dielectric matrix at one q-point with its ground state (6 atoms, 4 k-points, 1,110 empty bands, 150 eV screening cutoff): 9 s on 16 vCPUs (Intel Xeon).", "Our DFT code, DD-RSH-CAM single point (6 atoms, 80 k-points): 62 s on 16 vCPUs (AMD EPYC).", "Our DFT code, DD-RSH-CAM's screened stand-in single point with band energies (6 atoms, 80 k-points, bands at 6 k-points): 1.7 min on 16 vCPUs (Intel Xeon).", "Our DFT code, r²SCAN single point, 2 runs (6 atoms): 9 s (80 k-points) and 17 s (324 k-points) on 4 vCPUs (AMD EPYC).", "Our DFT code, r²SCAN single point with band energies, 3 runs (6 atoms, 80 k-points): from 10 s (bands at 75 k-points) to 12 s (bands at 60 k-points) on 4 vCPUs (AMD EPYC), summing to 33 s.", "Our DFT code, HSE06 single point with band energies (6 atoms, 80 k-points, bands at 6 k-points): 47 s on 16 vCPUs (AMD EPYC).", "Our DFT code, r²SCAN single point with band energies (6 atoms, 144 k-points, bands at 4 k-points): 13 s on 4 vCPUs (Intel Xeon).", "Our DFT code, r²SCAN DFPT Γ-point phonons, permittivity and Born charges with their ground state (6 atoms, 120 k-points, further k-points of its own for the field's response): 19 s on 16 vCPUs (AMD EPYC).", "pydefect, finite-size charge corrections, 16 runs: 2 to 5 s each on 4 vCPUs, summing to 38 s.", "Its runs, timed or not, include those on the perfect crystal, and the semilocal search for the defect's structures."]}}